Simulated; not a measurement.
{"formula": "K2Be(C2O4)2", "space_group": "Pnma", "property": "spin–orbit splittings at the band edges", "method": {"name": "r²SCAN with spin–orbit coupling", "program": "dft", "known_error": "In our tests on 11 semiconductors with no atom heavier than tellurium, r²SCAN's split-off energies were typically 5% under the measured ones (in Carrier and Wei, arXiv:cond-mat/0403409), while its gaps are usually too narrow, and its spin splittings have had only one test against measurement (Sakano et al., arXiv:1205.3005)."}, "notes": ["The bands, and so the gap, were made self-consistent with spin–orbit coupling, with no atom moved.", "The crystal has an inversion, which with time reversal keeps every level twofold, so no band's spins are split.", "The remaining notes are on the crystal's structure and ground state.", "The gap in r²SCAN is typically 20 to 30% too narrow, by our tests."], "structure": {"cell": {"a": 13.329, "b": 8.903, "c": 6.63}, "sites": [["K", "8d", 0.1044, 0.0019, 0.1887], ["Be", "4c", 0.2443, 0.25, 0.9221], ["C", "4c", 0.0907, 0.25, 0.7373], ["C", "4c", 0.1801, 0.25, 0.5863], ["C", "8d", 0.1436, 0.6627, 0.6775], ["O", "4c", 0.0032, 0.25, 0.6817], ["O", "4c", 0.1224, 0.25, 0.9217], ["O", "4c", 0.1681, 0.25, 0.4034], ["O", "4c", 0.2649, 0.25, 0.6807], ["O", "8d", 0.092, 0.5878, 0.7918], ["O", "8d", 0.2037, 0.6106, 0.5407]], "relaxed_in": "r²SCAN", "starting_structure": "a measured one from the Crystallography Open Database"}, "values": {"r²SCAN_gap_without_the_coupling_eV": 3.95, "r²SCAN_gap_with_the_coupling_eV": 3.95, "valence_top_at": "Γ", "conduction_bottom_at": "Γ", "valence_spin_splitting_meV": 0, "valence_spin_splitting_coefficient_α_eV_Å": 0, "conduction_spin_splitting_meV": 0, "conduction_spin_splitting_coefficient_α_eV_Å": 0}, "ground_state": {"method": "r²SCAN", "program": "dft", "energy_above_hull_meV_per_atom": 51, "magnetic_order": "none"}, "notes_on_the_results": {"notes": ["Without the coupling, neither edge is a threefold level that lies clear of the other bands, so no split-off energy is given."]}, "run_times": {"this_property": ["r²SCAN+SOC single point with band energies (60 atoms, 12 k-points, with a search for the band edges over many further k-points): 39 s on 16 vCPUs (AMD EPYC)."]}}